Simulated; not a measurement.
{"formula": "NaBa4Bi3O12", "space_group": "Im-3m", "property": "elastic stiffness", "method": {"name": "r²SCAN, from the stresses under strains of about 1% with the atoms relaxed, at 0 K", "program": "dft", "known_error": "In our tests of r²SCAN on semiconductors and insulators without moments, the bulk modulus was typically 6% from the measured one (167 crystals), and the shear modulus 4%, mostly too high (57)."}, "notes": ["The constants are the independent ones, in Voigt's notation.", "The first three moduli are a polycrystal's, as Hill's means of Reuss's and Voigt's bounds, and they give the sound speeds and the Debye temperature. The hydrostatic bulk modulus is a single crystal's, in the limit of zero pressure. The minimum conductivity is Cahill's estimate of what vibrations alone would carry in the same solid fully disordered, at high temperature, and isn't the crystal's.", "An elastically stable crystal can still have unstable vibrations.", "The values leave out spin–orbit coupling.", "The remaining notes are on the crystal's structure and ground state.", "The gap in r²SCAN is typically 20 to 30% too narrow, by our tests."], "structure": {"cell": {"a": 8.559}, "sites": [["Na", "2a", 0, 0, 0], ["Ba", "8c", 0.25, 0.25, 0.25], ["Bi", "6b", 0, 0.5, 0.5], ["O", "12d", 0.25, 0, 0.5], ["O", "12e", 0.2663, 0, 0]], "relaxed_in": "r²SCAN", "starting_structure": "a calculated one from the Materials Project"}, "values": {"bulk_modulus_GPa": 103, "shear_modulus_GPa": 61.9, "young_modulus_GPa": 155, "poisson_ratio": 0.25, "elastically_stable": true, "elastic_constants_GPa": {"C11": 205, "C12": 52.0, "C44": 53.7}, "density_g_per_cm3": 7.37, "hydrostatic_bulk_modulus_GPa": 103, "bulk_modulus_bounds_GPa": [103, 103], "shear_modulus_bounds_GPa": [61.0, 62.8], "universal_anisotropy_index": 0.15, "bulk_over_shear_modulus": 1.66, "young_moduli_along_x_y_z_GPa": [184, 184, 184], "linear_compressibilities_along_x_y_z_per_TPa": [3.24, 3.24, 3.24], "longitudinal_sound_speed_km_per_s": 5.02, "transverse_sound_speed_km_per_s": 2.9, "mean_sound_speed_km_per_s": 3.22, "debye_temperature_K": 383, "minimum_lattice_thermal_conductivity_W_per_m_K": 0.96}, "ground_state": {"method": "r²SCAN", "program": "dft", "energy_above_hull_meV_per_atom": 0, "magnetic_order": "none"}, "run_times": {"this_property": ["r²SCAN relaxation in a fixed cell for the elastic constants, 2 runs (20 atoms, 4×4×4 k-mesh, 4 steps): 13 to 16 s each on 16 vCPUs (AMD EPYC).", "r²SCAN relaxation in a fixed cell for the elastic constants (20 atoms, 4×4×4 k-mesh, 2 steps): 27 s on 4 vCPUs (AMD EPYC).", "Together these used 9.5 vCPU-minutes."]}}